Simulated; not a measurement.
{"formula": "La2Ti2SiO9", "space_group": "C2/m", "property": "point defect", "of": {"defect": "Ti vacancy", "site": ["Ti", "4g", 0, 0.2412, 0]}, "method": {"name": "r²SCAN supercell at one k-point, searched from several starting structures in PBEsol, corrected for its size, and set against HSE06's band edges", "program": "VASP 6.6.1, with our DFT code for the band edges and the permittivity, and pydefect 0.10.1 for the correction"}, "notes": ["The remaining notes are on the crystal's structure and ground state.", "In a wide-gap oxide of Ti, V, Nb, Ta, Mo or W, the gap in r²SCAN is typically 0 to 15% below the measured edge of absorption, by our tests."], "caution": "Some of these results are doubtful; see the notes after them.", "values": {"host_band_gap_eV": 4.25, "stable_charges": null, "transition_levels": [{"charges": "+3/+2", "above_valence_band_eV": 0.21, "below_conduction_band_eV": 4.05}, {"charges": "+2/+1", "above_valence_band_eV": 1.03, "below_conduction_band_eV": 3.22}, {"charges": "+1/-1", "above_valence_band_eV": 1.35, "below_conduction_band_eV": 2.9}, {"charges": "-1/-2", "above_valence_band_eV": null, "below_conduction_band_eV": null}, {"charges": "-2/-3", "above_valence_band_eV": null, "below_conduction_band_eV": null}, {"charges": "-3/-4", "above_valence_band_eV": 1.65, "below_conduction_band_eV": 2.61}], "formation_energy_with_fermi_level_at_valence_band_top_eV": {"+4": 3.63, "+3": 3.54, "+2": 3.74, "+1": 4.78, "0": 6.17, "-1": 7.48, "-2": null, "-3": 10.67, "-4": 12.32}, "formation_energy_with_fermi_level_in_mid_gap_eV": 3.81, "growth_for_these_energies": {"favours_the_defect": "most", "chemical_potentials_from_elements_at_0_K_eV": {"Ti": -7.92}, "in_equilibrium_with": ["O₂ gas at 1000 K and 1 bar", "solid La₂Si₂O₇ from the Materials Project", "solid La₂Ti₂O₇ from the Materials Project"]}, "opposite_growth": {"chemical_potentials_from_elements_at_0_K_eV": {"Ti": -1.61}, "in_equilibrium_with": ["solid La₂Si₂O₇ from the Materials Project", "solid La₂Ti₂O₇ from the Materials Project", "solid La₄Ti₉Si₄O₃₀ from the Materials Project"], "adds_to_formation_energy_eV": 6.3}, "unpaired_electrons": {"+3": 1, "+2": 0, "+1": 1, "-1": 1, "-2": 0, "-3": 1, "-4": 0}}, "structure": {"cell": {"a": 17.025, "b": 5.744, "c": 7.66, "beta": 111.09}, "sites": [["La", "4i", 0.1057, 0, 0.6947], ["La", "4i", 0.2114, 0, 0.3042], ["Ti", "4g", 0, 0.2412, 0], ["Ti", "4i", 0.4187, 0, 0.5523], ["Si", "4i", 0.3382, 0, 0.0208], ["O", "4h", 0, 0.2783, 0.5], ["O", "4i", 0.0242, 0, 0.1779], ["O", "4i", 0.2451, 0, 0.8695], ["O", "4i", 0.3463, 0, 0.2368], ["O", "4i", 0.4726, 0, 0.814], ["O", "8j", 0.1169, 0.2576, 0.0126], ["O", "8j", 0.1605, 0.2604, 0.4819]], "relaxed_in": "r²SCAN", "starting_structure": "a measured one from the Crystallography Open Database"}, "ground_state": {"method": "r²SCAN", "program": "our DFT code", "energy_above_hull_meV_per_atom": 0, "magnetic_order": "none"}, "notes_on_the_results": {"notes": ["Charges from +4 to −4 were calculated, in a supercell of 84 atoms whose images lie 9.6 Å apart. There, at one mean-value k-point, away from Γ, VASP relaxed 71 defect structures with PBEsol, and then, with r²SCAN, the best at each charge that the defect held. A relaxation stops, often at its first step in the second functional, once it is predicted to gain under 4 meV more in the first or 8 meV in the second, and that gain is counted. One that runs out of steps may have up to 50 meV left. The size correction (after Kumagai and Oba) uses a static permittivity of 26 to 40 by axis. Of two sites it is on the one that is lowest at a charge of −4, by 0.61 eV in PBEsol. Its other charges were started only there, and on another site its levels may differ.", "Aligned by the mean electrostatic potential, HSE06's valence-band top lies 0.67 eV below r²SCAN's, and its conduction-band bottom 0.51 eV above r²SCAN's, whose gap is 3.07 eV with the supercell's settings. Unless it is said below, a deep level stays put while those edges move, so its depth changes by that edge's shift.", "The level (+1/−1) takes more than one electron at once, but there the charge 0 lies 0.04 eV higher, so near that a negative U isn't shown.", "At a charge of −4, its 6 nearest O (at first 1.88 to 1.99 Å away) move by 0.1 to 0.3 Å outwards. At a charge of −3, with one unpaired electron and 72% of the atoms' spin on two O, its 6 nearest O (at first 1.88 to 1.99 Å away) move by 0.1 to 0.3 Å outwards. At a charge of −1, with one unpaired electron and 76% of the atoms' spin on two O, one O atom nearby moves 1.5 Å towards the site, and then has 1 O at 1.36 Å. At a charge of +1, with one unpaired electron and 77% of the atoms' spin on two O, one O atom nearby moves 2.4 Å, into the empty site, and then has 1 O at 1.35 Å, and 4 atoms have between them formed 2 O–O bonds of 1.35 to 1.47 Å. At a charge of +2, one O atom nearby moves 2.3 Å, into the empty site, and then has 2 O at 1.41 to 1.54 Å, and 5 atoms have between them formed 3 O–O bonds of 1.41 to 1.54 Å.", "At a charge of 0 it or the atoms near it can rearrange, but the best such structure that was found misses being stable by 0.04 eV where it comes nearest: one O atom nearby moves 1.6 Å, and then has 2 O at 1.42 to 1.50 Å.", "The following capture's numbers are only for information, and aren't settled, since the energy of one of its two charges isn't. At a charge of −1 the defect can capture an electron from the conduction-band bottom, which frees 2.46 eV. The atoms then move, by 7.9 amu^½ Å in mass-weighted distance, and give 1.35 eV to phonons, so the emission peaks at 1.11 eV. Of that relaxation, 0.30 eV is the correction for the cell's size, mostly for the ions' polarisation beyond it. The motion and its forces are only those within the cell. By the forces that set off that motion, the phonons' mean energy is 75 meV, and so the Huang–Rhys factor is 18. That makes the band 0.75 eV wide at half its height in the cold, and 0.79 eV at 300 K. The two states' parabolas cross 0.23 eV up, which is the classical barrier to capture without light. Any error in HSE06's gap passes into these energies. This capture is at the level (−1/−2), 1.79 eV above the valence-band top and 2.46 eV below the conduction-band bottom. That isn't among the levels above, since the state at a charge of −2 misses being stable by 0.19 eV where it comes nearest. In that state, its 6 nearest O (at first 1.88 to 1.99 Å away) move by up to 0.4 Å outwards and 0.6 Å inwards, and two O have formed a bond of 1.49 Å.", "At a charge of +3 at least one starting structure didn't settle, or rearranged the whole cell, and is left out. At a charge of −2 or above, the vacancy's holes can bond the anions around it in many ways. So further starting structures brought those anions together, or moved one towards the empty site. The most promising new structures, if any, were also relaxed in r²SCAN, and count where it finds them clearly lower. A still lower one isn't ruled out. That near the valence-band top, and at so high a charge, (+3/+2) may not lie in the gap at all, given the error of the correction for the cell's size.", "The closed shell at a charge of −2 came out unstable beside a stable open one, from whose structure it wasn't started. So a lower form or spin of it may have been missed, and its energy and levels aren't settled. With the Fermi level at the valence-band top, Si on Ti's site and a distant vacancy of Si together cost 3.7 eV less, so there this vacancy may turn into such a pair.", "These numbers aren't settled, and are only for information. The charges that came out stable are +3, +2, +1, −1, −3 and −4. With the Fermi level at the valence-band top, the formation energy came out at 9.27 eV at a charge of −2. Counted from the valence-band top, the runs put the level (−1/−3) at 1.60 eV.", "O₂ is taken as no richer than at 1000 K and 1 bar, and all else is at 0 K. With the Fermi level less than 1.17 eV below the conduction-band bottom its energy is below zero, so it would form until it had pushed the Fermi level back.", "At a charge of +4, where it isn't stable, the last carriers may be the band's own, which only so small a cell holds near the defect. The size correction reaches 1.6 eV, so the energy at a charge of −4 is less sure. The level (+3/+2) lies inside r²SCAN's own valence band, and would leave the gap if it moved with that edge to HSE06's. By this method, the last hole at a charge of +3 is bound hardly more deeply, if at all, than one that traps itself in the perfect crystal, which gains 0.75 eV with its self-interaction avoided. So it may belong or pass to the host, and that charge may not be stable. Its structure at a charge of +3 isn't described here, and may differ by bonds that are broken or made. Only the nearest neighbours are listed, so longer bonds may be left out. In such a compound of Ti, HSE06's gap may be too wide as well as too narrow, and the levels' depths err with it. The edges' error also passes into the formation energies of charged states, and of those with a shallow or localised carrier."], "on_the_method": {"known_error": "This sort of defect wasn't checked systematically, but donors' levels deeper than 0.1 eV were 0.4 eV from measured ones on average, and anion vacancies' 0.6 eV; formation energies were 0.5 eV off for Schottky and Frenkel pairs, nearly all in halides, and a like calculation of neutral oxygen vacancies was 0.8 eV off."}}, "run_times": {"this_property": ["Our DFT code, r²SCAN single point (28 atoms, 36 k-points): 7 s on 16 vCPUs (AMD EPYC).", "Our DFT code, HSE06 single point with band energies (28 atoms, 16 k-points, bands at 2 k-points): 2.2 min on 16 vCPUs (AMD EPYC).", "Our DFT code, r²SCAN single point with band energies (28 atoms, 60 k-points, bands at 4 k-points): 20 s on 4 vCPUs (AMD EPYC 9R45).", "Our DFT code, r²SCAN DFPT Γ-point phonons, permittivity and Born charges with their ground state (28 atoms, 36 k-points, further k-points of its own for the field's response): 93 s on 16 vCPUs (AMD EPYC).", "pydefect, finite-size charge corrections, 68 runs: 2 to 4 s each on 4 vCPUs, summing to 3.0 min.", "Its runs, timed or not, include those on the perfect crystal, and any on an element, but not those behind its hull of competing phases."]}}